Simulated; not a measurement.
{"formula": "Pd2O2F3", "space_group": "C2/c", "property": "electric field gradients and quadrupole couplings", "method": {"name": "r²SCAN", "program": "dft", "known_error": "In our tests on 74 crystals, none a known magnet or with a U, 83 quadrupole couplings lay typically 10% from the measured ones, but small ones can be far off, and in four salts with nearly degenerate d orbitals Fe's Mössbauer splittings were mostly 1.6 to 3 times too large."}, "notes": ["The gradients are for atoms at rest. Vzz is the tensor's principal value of largest size. A coupling is the size of eQVzz/h, for the isotope's tabulated quadrupole moment Q (Stone, IAEA, INDC(NDS)-0833, 2021). A site's number counts its element's sites in the structure's order.", "The gradients are those of the magnetic state, whose order, uneven filling of the orbitals or slight distortion can give a site a gradient or an asymmetry that the structure's symmetry forbids. Where it makes a site's atoms differ, the largest is given. An NQR line leaves out the hyperfine field of that order, which would split it.", "The remaining notes are on the crystal's structure and ground state.", "Without a U, r²SCAN can turn an insulating oxide or halide with moments into a metal.", "r²SCAN can give a metal moments that are too large, or that the real one lacks, and can choose the wrong order."], "caution": "Some of these results are doubtful; see the notes after them.", "values": {"sites": {"Pd": {"Vzz_1e21_V_per_m2": null}, "O": {"Vzz_1e21_V_per_m2": -19.4, "asymmetry": 0.18, "Vzz_axis": "at 80° to its shortest bond (to Pd)", "isotope": "17O", "quadrupole_coupling_size_MHz": 12.0, "highest_NQR_line_MHz": 3.57}, "F1": {"Vzz_1e21_V_per_m2": 20.2, "asymmetry": 0.38}, "F2": {"Vzz_1e21_V_per_m2": 18.4, "asymmetry": 0.58}}}, "structure": {"cell": {"a": 12.602, "b": 4.668, "c": 5.512, "beta": 101.16}, "sites": [["Pd", "8f", 0.1501, 0.2411, 0.2915], ["O", "8f", 0.1996, 0.1055, 0.6381], ["F", "4e", 0, 0.0677, 0.25], ["F", "8f", 0.0978, 0.4124, 0.9526]], "relaxed_in": "r²SCAN", "starting_structure": "a guess, made by putting other elements into another crystal's structure, and relaxing or resizing it with learned potentials"}, "ground_state": {"method": "r²SCAN", "program": "dft", "energy_above_hull_meV_per_atom": 0, "magnetic_order": "antiferromagnetic"}, "notes_on_the_results": {"notes": ["In 10²¹ V/m², Vzz comes out as +2.93 (asymmetry 0.60) at Pd. That isn't given as a value, since it's what is left of large parts that cancel, on which our codes have disagreed.", "By Löwdin's projections, O's p orbital along the axis of Vzz holds 1.88 electrons, and the two across it 1.44 each on average. These counts move charge from anions to cations, so they compare only between sites with like neighbours, and to about 0.03 electron. In our tests such counts followed large changes of a gradient, but not always those of about 10%.", "At F1 and F2, a coarser mesh of k-points may change the gradient by up to a quarter, or by 0.04 × 10²¹ V/m² where it is small."]}, "run_times": {"this_property": ["r²SCAN single point with electric field gradients, 2 runs (28 atoms, spin-polarised): 35 s (180 k-points) and 60 s (320 k-points) on 16 vCPUs (AMD EPYC).", "r²SCAN single point (28 atoms, 324 k-points, spin-polarised): 78 s on 16 vCPUs (AMD EPYC).", "Together these used 46 vCPU-minutes."]}}